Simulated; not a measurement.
{"material": "AuZn", "structure_type": "space group Pm-3m", "space_group": "Pm-3m (221)", "method": "Plane-wave PAW DFT, on a perfect, fully ordered crystal. r²SCAN, PBEsol and RPBE each relaxed it at 0 K within its space group, and searched its primitive cell for a lower electronic or magnetic state. Each keeps its own lattice. The main method is r²SCAN, whose lattice and moments any further method takes, with no such search. Spin–orbit coupling is left out unless it's named. Each film or square line is a flawless single crystal at 295 K, with the bulk's bands, and with walls that are assumed to scatter every electron diffusely. Grain boundaries, liners, surface states and confinement are left out, so the narrowest widths only show that model's limit. It's solved in the relaxation-time approximation, in which each state takes the transport time of the nearest patch of the Fermi surface in the bulk's full Boltzmann solution for scattering by phonons. A mean is over 192 evenly spread orientations, as for long grains in series.", "lab_check": "This model passed its lab check on elemental metals' films. With diffuse faces the main method differed from 16 measured rises in resistivity of thin single-crystal films, of 6 elemental metals and nearly all from one laboratory, by 39% on average (12 too low), where our limit for passing is 50%, and gave about half of the one magnet's. It differed from 12 less certain values by a factor of 1.5 on average. An earlier study of this model missed a stricter limit on more films. Lines are unchecked. No compound has a firm check.", "conventional_cell_by_method": {"r²SCAN": {"a_A": 3.1486}, "PBEsol": {"a_A": 3.1285}, "RPBE": {"a_A": 3.2213}}, "primitive_cell_in_r²SCAN": {"vectors_A": [[3.1486, 0.0, 0.0], [0.0, 3.1486, 0.0], [0.0, 0.0, 3.1486]], "fractional_sites": [["Au", 0.0, 0.0, 0.0], ["Zn", 0.5, 0.5, 0.5]]}, "doubts": ["Some of these results are doubtful; see the notes after them."], "largest_difference_from_a_fuller_solution_on_the_Cartesian_axes_at_5_to_20_nm_percent": {"r²SCAN": 0.3}, "widths_nm": [2, 3, 4, 5, 7, 10, 15, 20, 30, 50], "mean_resistivity_uohm_cm": {"r²SCAN": {"bulk": 10.5, "film": [29.3, 23.7, 20.6, 18.7, 16.5, 14.7, 13.2, 12.5, 11.8, 11.2], "line": [51.2, 37.9, 31.1, 27.0, 22.3, 18.7, 15.9, 14.5, 13.1, 12.0]}}, "least_and_most_of_the_orientations_tried_in_r²SCAN_uohm_cm": {"film": {"5 nm": [16.6, 21.1], "10 nm": [13.5, 15.9], "20 nm": [11.9, 13.1]}, "line": {"5 nm": [23.7, 28.9], "10 nm": [17.0, 19.9], "20 nm": [13.7, 15.2]}}, "by_top_face_in_r²SCAN_uohm_cm": {"(001), with the current along [100]": {"film": {"5 nm": 21.1, "10 nm": 15.9, "20 nm": 13.1}, "line": {"5 nm": 28.5, "10 nm": 19.9, "20 nm": 15.2}}, "(001), with the current at right angles to [100]": {"film": {"5 nm": 21.1, "10 nm": 15.9, "20 nm": 13.1}, "line": {"5 nm": 28.5, "10 nm": 19.9, "20 nm": 15.2}}, "(110), with the current along [001]": {"film": {"5 nm": 17.4, "10 nm": 14.3, "20 nm": 12.5}, "line": {"5 nm": 27.9, "10 nm": 19.4, "20 nm": 14.9}}, "(110), with the current at right angles to [001]": {"film": {"5 nm": 16.6, "10 nm": 13.5, "20 nm": 11.9}, "line": {"5 nm": 28.9, "10 nm": 19.3, "20 nm": 14.6}}, "(111), with the current along [10-1]": {"film": {"5 nm": 19.3, "10 nm": 14.8, "20 nm": 12.5}, "line": {"5 nm": 28.9, "10 nm": 19.4, "20 nm": 14.7}}, "(111), with the current at right angles to [10-1]": {"film": {"5 nm": 19.3, "10 nm": 14.8, "20 nm": 12.5}, "line": {"5 nm": 25.6, "10 nm": 18.2, "20 nm": 14.2}}}, "no_result": {"PBEsol": "Its harmonic phonons have imaginary modes, of up to 1.2i meV, beside which the resistivity has no converged value. With any such modes left out, the bulk's mean came to 9.8 µΩ cm at 295 K, which may be far off.", "RPBE": "Its harmonic phonons have imaginary modes, of up to 1i meV, beside which the resistivity has no converged value. With any such modes left out, the bulk's mean came to 13.5 µΩ cm at 295 K, which may be far off.", "r²SCAN with spin–orbit coupling": "Its harmonic phonons have imaginary modes, of up to 1.6i meV, beside which the resistivity has no converged value. With any such modes left out, the bulk's mean came to 14.2 µΩ cm at 295 K, which may be far off."}, "mean_resistivity_of_a_10_nm_line": {"over_copper's_in_the_same_functional": {"r²SCAN": 2.3}}, "mean_resistivity_of_a_5_nm_line": {"over_copper's_in_the_same_functional": {"r²SCAN": 1.86}}, "notes_on_the_results": {"doubts": ["In r²SCAN and r²SCAN with spin–orbit coupling the program warned that its phonons hadn't converged with their meshes.", "Its lattice has imaginary harmonic phonons at 295 K in PBEsol, RPBE and r²SCAN with spin–orbit coupling, of up to 1.6i meV. Whether the real crystal keeps this structure wasn't calculated."]}, "run_times": ["r²SCAN relaxation of the crystal, with a search for lower electronic states, in the DFT code (2 atoms): 28 s on 32 vCPUs (Intel Xeon).", "PBEsol relaxation of the crystal, with a search for lower electronic states, in the DFT code (2 atoms): 14 s on 32 vCPUs (AMD EPYC).", "RPBE relaxation of the crystal, with a search for lower electronic states, in the DFT code (2 atoms): 22 s on 32 vCPUs (Intel Xeon).", "r²SCAN phonons and phonon-limited resistivity, in the DFT code (2 atoms): 175 s on 32 vCPUs (Intel Xeon).", "PBEsol phonons and phonon-limited resistivity, in the DFT code (2 atoms): 46 s on one H100.", "RPBE phonons and phonon-limited resistivity, in the DFT code (2 atoms): 232 s on 32 vCPUs (Intel Xeon).", "r²SCAN with spin–orbit coupling phonons and phonon-limited resistivity, in the DFT code (2 atoms): 41 s on one H100."]}